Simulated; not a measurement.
{"formula": "V12MnAl3", "space_group": "Pmmm", "property": "magnetic moments under pressure", "method": {"name": "r²SCAN, from cells of slightly less and more volume with the shape and atoms relaxed, at 0 K", "program": "dft", "known_error": "In our tests of r²SCAN on three strongly magnetic metals, the net moment's fall with pressure was within 12% of the measured one in two of them, but three times too small in YFe₂, and in 29 crystals whose d ln m/d ln V was 1 or more, another meta-GGA found no magnetic order in half, and typically differed by a factor of two in the rest."}, "notes": ["The remaining notes are on the crystal's structure and ground state.", "r²SCAN can give a metal moments that are too large, or that the real one lacks, and can choose the wrong order."], "structure": {"cell": {"a": 4.755, "b": 4.778, "c": 9.505}, "sites": [["V", "2i", 0.2557, 0, 0], ["V", "2j", 0.2526, 0, 0.5], ["V", "2r", 0, 0.5, 0.1204], ["V", "2r", 0, 0.5, 0.3738], ["V", "4v", 0.5, 0.256, 0.2447], ["Mn", "1f", 0.5, 0.5, 0], ["Al", "1h", 0.5, 0.5, 0.5], ["Al", "2q", 0, 0, 0.2502]], "relaxed_in": "r²SCAN", "starting_structure": "a calculated one from the Alexandria database"}, "values": {"log_moment_slope_with_log_volume": 2.94, "hydrostatic_bulk_modulus_GPa": 165}, "ground_state": {"method": "r²SCAN", "program": "dft", "energy_above_hull_meV_per_atom": 77, "magnetic_order": "ferrimagnetic"}, "notes_on_the_results": {"notes": ["With 2% less and more volume (steps of 0.02 in ln V), and the shape and atoms relaxed, in the same magnetic order, the pressure changes by +3.41 and −3.17 GPa, which is a bulk modulus of 165 GPa. Each 1% of volume changes a by 0.33%, b by 0.33% and c by 0.34%.", "The integral of the spin density's size, which is 0.55 μB per atom, changes by −6.56% when squeezed and by +5.19% when stretched, so d ln m/d ln V is 2.94. The net moment changes by −0.194 and +0.124 μB per formula unit."]}, "run_times": {"this_property": ["r²SCAN relaxation in a fixed cell, 8 runs (16 atoms, 448 k-points, spin-polarised): from 88 s to 4.8 min (both of those: 6 steps) on 16 vCPUs, summing to 22 min."]}}